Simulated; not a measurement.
{"formula": "Sr3P4", "space_group": "Fdd2", "property": "effective masses", "method": {"name": "r²SCAN+rVV10 without spin–orbit coupling or phonons, as the bare bands' conductivity masses, averaged over each edge's carriers at 300 K", "program": "The DFT code and BoltzTraP2 26.3.1", "known_error": "In our tests against HSE06 with spin–orbit coupling, r²SCAN's mean masses were 8% off for the electrons of 12 semiconductors and 13% off for the holes of nine, which were mostly too light."}, "notes": ["A carrier's mass is the harmonic mean over directions.", "The distance to the next band is the least at one k-point, among the states within 0.1 eV of the edge.", "Coordinates of k are in the reciprocal axes of the conventional cell."], "caution": "The crystal's structure or ground state is in some doubt; see the notes after the results.", "values": {"electron_mass_mₑ": 0.81, "electron_masses_by_direction_mₑ": {"along a": 0.48, "along b": 1.0, "along c": 1.6}, "electron_density_of_states_mass_mₑ": 1.0, "effective_density_of_conduction_states_at_300_K_per_cm3": 2.5e+19, "conduction_bottom_at": "Γ", "distance_to_the_next_conduction_band_eV": 0.0, "hole_mass_mₑ": 1.9, "hole_masses_by_direction_mₑ": {"along c": 1.7, "along a": 1.8, "along b": 2.2}, "hole_density_of_states_mass_mₑ": 3.9, "effective_density_of_valence_states_at_300_K_per_cm3": 1.9e+20, "valence_top_at": "near k = (0, 0, 0.47)", "distance_to_the_next_valence_band_eV": 0.0}, "structure": {"cell": {"a": 14.26, "b": 17.33, "c": 5.832}, "sites": [["Sr", "8a", 0, 0, 0], ["Sr", "16b", 0.0021, 0.1684, 0.5048], ["P", "16b", 0.0808, 0.4988, 1.0019], ["P", "16b", 0.0915, 0.1726, 0.9947]], "relaxed_in": "r²SCAN+rVV10", "starting_structure": "a measured one from the Crystallography Open Database"}, "ground_state": {"method": "r²SCAN+rVV10", "program": "dft", "energy_above_hull_meV_per_atom": 0, "magnetic_order": "none"}, "notes_on_the_results": {"notes": ["The remaining notes are on the crystal's structure and ground state.", "At its size, the gap in r²SCAN+rVV10 is typically 20 to 40% too narrow, by our tests, and can be under half the real one."]}, "run_times": {"this_property": ["r²SCAN+rVV10 single point with band energies, 6 runs (14 atoms, 24 k-points): from 11 s (bands at 37 k-points) to 61 s (bands at 320 k-points) on 16 vCPUs (AMD EPYC), summing to 3.2 min.", "r²SCAN+rVV10 single point with band energies (14 atoms, 24 k-points, bands at 1 k-point): 20 s on 4 vCPUs (AMD EPYC).", "BoltzTraP2, band interpolation and Boltzmann transport (14 atoms, 6 bands, 654 irreducible k-points): 13 s on 4 vCPUs (Intel Xeon).", "Together these used 54 vCPU-minutes."]}}